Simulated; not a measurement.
{"formula": "Y7Pt2S2", "space_group": "Imm2", "property": "relaxed structure and formation energy", "method": {"name": "r²SCAN", "program": "dft", "known_error": "On alloys and other crystals with few anions or none in our tests, it missed measured formation enthalpies by 0.05 eV per atom and volumes by 1.5% on average. Its competing phases and elements may have used any of our builds. Put on one zero, their energies agreed within 0.13 meV per atom in nine of ten, but about one magnetic run in fifty ended in another state."}, "notes": ["The values with spin–orbit coupling rest on a further run, with no atom moved. All the others leave it out.", "The hull is built from a list of measured and predicted phases of these elements, in the same method. Most of those were relaxed by a learned potential and then loosely by DFT, which in a few left the potential's cell as it was.", "In our tests the cohesive energies of 22 transition metals missed by 0.4 eV per atom on average, and a compound carries its elements' errors in proportion.", "The states at the Fermi level are averaged over about 0.1 eV.", "A label such as Y1 counts that element's sites, in the structure's order.", "The formation energy is relative to hcp Y (ferromagnetic in r²SCAN, unlike the real metal; the moments lower that metal by about 40 meV per Y atom), fcc Pt and orthorhombic S₈.", "Our list of phases has no other structure of this formula, so none was compared."], "structure": {"cell": {"a": 3.86, "b": 15.038, "c": 9.335}, "sites": [["Y", "2a", 0, 0, 0], ["Y", "4d", 0, 0.1183, 0.3872], ["Y", "4d", 0, 0.3169, 0.5987], ["Y", "4d", 0, 0.3706, 0.2359], ["Pt", "4d", 0, 0.2393, 0.8946], ["S", "2a", 0, 0, 0.6301], ["S", "2b", 0, 0.5, 0.7371]], "relaxed_in": "r²SCAN", "before_relaxation": {"source": "a guess, made by putting other elements into a structure that a learned potential had relaxed, and scaling its cell", "space_group": "Imm2", "cell": {"a": 3.832, "b": 15.065, "c": 9.304}, "sites": [["Y", "2a", 0, 0, 0], ["Y", "4d", 0, 0.1208, 0.4031], ["Y", "4d", 0, 0.3161, 0.6106], ["Y", "4d", 0, 0.3672, 0.2503], ["Pt", "4d", 0, 0.2391, 0.907], ["S", "2a", 0, 0, 0.6515], ["S", "2b", 0, 0.5, 0.7478]]}}, "values": {"formation_energy_eV_per_atom": -1.308, "energy_above_hull_meV_per_atom": 70, "cohesive_energy_eV_per_atom": 5.5, "band_gap_eV": 0.0, "states_at_fermi_level_per_eV_per_atom": 0.71, "unenhanced_sommerfeld_coefficient_mJ_per_K2_per_mol_of_atoms": 1.68, "density_g_per_cm3": 6.6, "volume_Å3_per_atom": 24.63, "magnetic_order": "none", "formation_energy_with_spin_orbit_eV_per_atom": -1.306, "band_gap_with_spin_orbit_eV": 0.0, "states_at_fermi_level_with_spin_orbit_per_eV_per_atom": 0.69, "dimensions_of_bonding": 3, "is_polar": true, "nearest_neighbours_Å": {"Y–Pt": 2.84, "Y–S": 2.88}, "neighbours": {"Y1": "3 S (2 at 2.94 and 1 at 3.45 Å, the nearest two 82° apart), 8 Y (4 at 3.49 and 4 at 3.69 Å) and 2 Pt at 3.73 Å", "Y2": "3 S (1 at 2.88 and 2 at 2.97 Å), 2 Pt at 2.88 Å and 4 Y (2 at 3.45, 1 at 3.56 and 1 at 3.58 Å)", "Y3": "3 Pt (2 at 2.84 and 1 at 3.00 Å), 1 S at 3.04 Å and 8 Y at 3.45 to 3.65 Å", "Y4": "2 S at 2.91 Å, 3 Pt (2 at 2.94 and 1 at 3.75 Å) and 10 Y at 3.48 to 3.89 Å", "Pt": "9 Y (7 at 2.84 to 3.00 and 2 at 3.73 to 3.75 Å)", "S1": "7 Y (2 at 2.88, 4 at 2.91 and 1 at 3.45 Å)", "S2": "8 Y (2 at 2.94, 4 at 2.97 and 2 at 3.04 Å)"}, "shortest_distances_of_other_pairs_Å": {"Pt–Pt": 3.86}, "lowest_mixture_of_other_formulas": [{"formula": "Y6PtS4", "space_group": "Cmcm", "share_of_atoms": 0.5, "formation_energy_eV_per_atom": -1.935, "structure_is_by_analogy": true}, {"formula": "Y3Pt", "space_group": "Pnma", "share_of_atoms": 0.364, "formation_energy_eV_per_atom": -0.756, "structure_is_from": "the Materials Project"}, {"formula": "Y2Pt", "space_group": "Pnma", "share_of_atoms": 0.136, "formation_energy_eV_per_atom": -0.998, "structure_is_from": "the Materials Project"}], "energy_above_that_mixture_meV_per_atom": 70}, "notes_on_the_results": {"notes": ["DFT reaches this structure both by itself and after a learned potential has taken the relaxation's first steps. No distortion of lower symmetry was looked for, except any that an order of spins or orbitals brings, so the crystal may be unstable against one.", "Through its 1 to 3 S, each Y shares a face with 0 to 1 Y, edges with 0 to 2 Y, and corners with 7 to 16 Y (Y–S–Y 70 to 142°). That count leaves out Pt.", "Weak moments appear on a coarse mesh of k-points, but not on the finest."]}, "run_times": {"relaxation_and_ground_state": ["The learned potential PET-MAD, first guess at the structure, which DFT may not use (11 atoms): 10 s on 4 vCPUs (AMD EPYC).", "r²SCAN single point, 10 runs (11 atoms): from 19 s (135 k-points, light settings) to 62 s (135 k-points, spin-polarised, light settings) on 4 vCPUs (AMD EPYC), summing to 7.0 min.", "r²SCAN single point, 5 runs (spin-polarised): from 27 s (11 atoms, 135 k-points, light settings) to 92 s (22 atoms, 72 k-points, light settings) on 16 vCPUs, summing to 4.8 min.", "r²SCAN relaxation, 4 runs (11 atoms, spin-polarised): from 29 s (81 k-points, 6 steps) to 39 s (144 k-points, 5 steps) on 16 vCPUs, summing to 2.3 min.", "r²SCAN single point with band energies (11 atoms, 216 k-points, bands at 160 k-points): 14 s on 16 vCPUs (AMD EPYC).", "r²SCAN single point with density of states (11 atoms, 81 k-points, 648-point k-mesh for the density of states): 12 s on 16 vCPUs (AMD EPYC).", "r²SCAN+SOC single point with density of states (11 atoms, 81 k-points, 648-point k-mesh for the density of states): 30 s on 16 vCPUs (AMD EPYC).", "Together these used 2.6 vCPU-hours."]}}